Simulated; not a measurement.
{"material": "A free film of monoclinic (P2₁/c) HfO2 with (111) faces, 5 layers of cations thick, at its crystal's own lattice, with 4 × (O added as a peroxide) on each face of the cell", "series": ["A free film of monoclinic (P2₁/c) HfO2 with (111) faces, 5 layers of cations thick, at its crystal's own lattice, with both faces ended alike. What changes is the ending.", "A free film of HfO2 with faces that come from the fluorite cube's {111}, 5 layers of cations thick, at its crystal's own lattice, with 4 × (O added as a peroxide) on each face of the cell. What changes is the phase and its face.", "A free film of monoclinic (P2₁/c) HfO2 with (111) faces, 5 layers of cations thick, at its crystal's own lattice, with n × (O added as a peroxide) on each face of the cell. What changes is the number n.", "A free film of a compound in the phase monoclinic (P2₁/c) with (111) faces, 5 layers of cations thick, at its crystal's own lattice, with 4 × (O added as a peroxide) on each face of the cell. What changes is the compound."], "method": "Plane-wave PAW DFT in VASP 6.6.1, with static nuclei and a 600 eV cutoff, on a neutral periodic film of Hf20O48 with 14 Å of vacuum and a dipole correction. It was cut from the crystal's r²SCAN+rVV10 structure (indexed on a cell of 5.087, 5.183 and 5.249 Å at 90.0°, 99.3° and 90.0°), with a face of 7.262 × 7.377 Å at 114.9°. Energies are on a 1×2 k-mesh that is shifted off Γ. Levels are on a 2×2 one with Γ, which can miss a band's edge, and so are HSE06's energies, as differences from r²SCAN+rVV10's. One-shot HSE06 is HSE06's energy and levels on r²SCAN+rVV10's orbitals, without self-consistency. There is no vibrational energy, substrate or electrode. The learned potential PET-MAD, with an electrostatic term of ours, relaxed 474 arrangements of a face on 1 cut of the crystal, with the inside held, and then 48 whole films. It also relaxed 7 starts made from the forms that like films take at another thickness or strain, in a smaller cell or in a like compound. With steps from PET-MAD, r²SCAN+rVV10 relaxed 7 structures, and this is the lowest that keeps the phase. The others ended +0.31, +0.38, +0.39, +0.49, +0.53 and +0.53 eV from it. No larger cell was searched, and no other phase unless this film or a like one fell into it. Every atom was free, with no symmetry. The other functionals' values are single points on that structure and on its crystal's. By our own marks, a film keeps its phase if at most a twentieth of its middle layers' bonds break, as few are new, and as vectors they lie within 0.42 Å of the crystal's on average. A bond that moves by over 1.2 Å counts as broken.", "known_errors": ["We have no measured energy for this sort of ending.", "The crystals' ionisation energies in HSE06, one-shot or self-consistent, against 9 from photoemission on oxides and GaN: 7% off on average (our mark is 10%), and 3 are too large in size; the changes between them are 71% off (mark 50%), and 24 of 27 go the right way. This missed our marks.", "A search with twice the effort, from another seed, found a lower form, by over 0.02 J/m², in 3 of 34 films with an ending or moved ions that keep their phase. The largest gain was 0.09 J/m², or 8% of their mean surface energy.", "The records give the forms so found, but a film with no such start may have missed as much.", "In PBEsol, Quantum ESPRESSO's energies for each area differ from VASP's by 1.1% on average, in 82 of our bare films.", "On average over the 348 of our bare HfO2 films that had both, one-shot HSE06 differs from self-consistent HSE06 by 0.3% in the energy for each area, +0.05 eV (+0.6%) in the ionisation energy and +0.13 eV (+2.5%) in the gap.", "Another code, our DFT code, with its own PAW files, puts the polar, antipolar and tetragonal crystals' r²SCAN+rVV10 energies over the monoclinic's within 2.1 meV per cation of VASP's, and within 3.5%."], "thickness_at_the_crystal's_density_nm": 1.41, "r²SCAN+rVV10_phase": "Of the 56 bonds that its middle has as cut, it has broken 0, and it has made 0 new. As vectors they lie 0.07 Å from the crystal's. The coordination there is 6.7. So it keeps its phase.", "energies": {"about": "The film's energy over that of its crystal and the gases, for the area of its two faces, so it's their mean. The cell takes up 4 O2, as free molecules at 0 K.", "surface_energy_J_per_m2": {"r²SCAN+rVV10": 2.238, "r²SCAN": 2.148, "PBEsol": 1.845, "LDA": 1.632, "one-shot HSE06": 2.227, "spread_as_percent_of_the_main_value": 27}, "the_compound's_usual_phase": "monoclinic (P2₁/c)", "the_film's_energy_over_that_phase's_crystal_and_the_gases_meV_per_cation": {"r²SCAN+rVV10": 678.8, "r²SCAN": 651.6, "PBEsol": 559.6, "LDA": 495.0, "one-shot HSE06": 675.3}, "coverage": "8.23 × (O added as a peroxide) per nm²", "energy_of_the_change_from_the_bare_film_eV": {"for": "each (O added as a peroxide)", "r²SCAN+rVV10": 0.385, "r²SCAN": 0.501, "PBEsol": 0.336, "LDA": -0.009, "one-shot HSE06": 0.664, "methods_agree_on_the_sign": "too close to tell"}}, "r²SCAN+rVV10_stress": {"about": "The film's stress beyond its crystal's, as the mean of its two faces. It's positive where a face would shrink, and x is along the cell's first axis.", "surface_stress_N_per_m": {"xx": -3.17, "yy": 2.31, "xy": -0.9}}, "levels_eV": {"the_top's_vacuum_over_the_bottom's": {"r²SCAN+rVV10": 0.01, "r²SCAN": 0.01, "PBEsol": 0.01, "LDA": 0.01}, "about_the_edges": "Against the vacuum beside each face. The film's own edges are its last filled and first empty levels, wherever in the film they lie. The crystal's edges are those of the bulk, placed by the mean potential at the middle layers' cations, so they leave out surface states and confinement.", "the_film's_own_edges": {"r²SCAN+rVV10": {"top": {"ionisation_energy": 7.39, "electron_affinity": 3.48}, "bottom": {"ionisation_energy": 7.38, "electron_affinity": 3.47}, "gap": 3.91}, "one-shot HSE06": {"top": {"ionisation_energy": 8.26, "electron_affinity": 2.79}, "bottom": {"ionisation_energy": 8.25, "electron_affinity": 2.78}, "gap": 5.47}}, "the_crystal's_edges": {"r²SCAN+rVV10": {"top": {"ionisation_energy": 7.86, "electron_affinity": 3.3}, "bottom": {"ionisation_energy": 7.85, "electron_affinity": 3.29}, "gap": 4.56}, "one-shot HSE06": {"top": {"ionisation_energy": 8.59, "electron_affinity": 2.84}, "bottom": {"ionisation_energy": 8.58, "electron_affinity": 2.83}, "gap": 5.75}}, "change_in_the_crystal's_ionisation_energy_from_the_bare_film_as_the_faces'_mean": {"r²SCAN+rVV10": 0.49, "one-shot HSE06": 0.49, "methods_agree_on_the_sign": "yes"}, "a_triplet's_energy_over_this_state_in_r²SCAN+rVV10": "about 3.8. "}, "r²SCAN+rVV10_structure": {"about": "Coordinations are Hoppe's effective ones, with their weighted bond lengths. An anion's charge is Bader's, with its hydrogens'. A face's anions are those down to 1.2 Å under its outer layer of cations.", "space_group_within_0.05_A": "P-1", "its_cut_leaves_two_like_faces": true, "the_crystal": {"coordination": 6.8, "bond_A": 2.125, "bader_charge_e": 2.65, "anions": ["4 O on 3 cations at 2.08 Å, -1.30 e", "4 O on 4 cations at 2.19 Å, -1.35 e"]}, "layers_of_cations_from_the_top": {"coordination": [7.1, 6.6, 6.7, 6.6, 7.1], "bond_A": [2.134, 2.117, 2.123, 2.117, 2.134], "bader_charge_e": [2.64, 2.65, 2.65, 2.65, 2.64]}, "spacings_between_them_A": [2.849, 2.822, 2.822, 2.849], "their_changes_from_the_crystal's_percent": [1.4, 0.4, 0.4, 1.4], "each_face's_anions_and_any_foreign_ones_inside": {"top": ["2 O on 3 cations at 2.05 Å, -1.27 e", "1 O on 4 cations at 2.18 Å, -1.35 e", "7 O of a peroxide on 2 cations at 2.19 Å, -0.67 e", "1 O of a peroxide on 3 cations at 2.22 Å, -0.75 e"], "bottom": ["2 O on 3 cations at 2.05 Å, -1.27 e", "1 O on 4 cations at 2.18 Å, -1.35 e", "7 O of a peroxide on 2 cations at 2.19 Å, -0.67 e", "1 O of a peroxide on 3 cations at 2.22 Å, -0.75 e"]}, "cell_A": [[7.262, 0.0, 0.0], [-3.105, 6.691, 0.0], [0.0, 0.0, 28.3]], "fractional_positions": {"O": "0.3920 0.7986 0.7530; 0.0206 0.9373 0.7468; 0.8708 0.3177 0.7454; 0.3606 0.2916 0.7379; 0.0683 0.3305 0.7307; 0.5401 0.2543 0.7267; 0.8394 0.7771 0.7255; 0.5140 0.8734 0.7090; 0.1355 0.6840 0.6839; 0.5712 0.5374 0.6742; 0.1084 0.1013 0.6629; 0.7938 0.2575 0.6563; 0.7134 0.9054 0.6378; 0.3664 0.0031 0.6332; 0.2888 0.5084 0.6246; 0.8770 0.6265 0.6221; 0.5319 0.3299 0.5822; 0.9430 0.1811 0.5740; 0.4798 0.8192 0.5659; 0.1367 0.9299 0.5594; 0.0612 0.5666 0.5420; 0.7123 0.6670 0.5323; 0.2647 0.3213 0.5253; 0.6611 0.1596 0.5185; 0.9015 0.9938 0.4815; 0.2979 0.8322 0.4747; 0.8502 0.4863 0.4677; 0.5013 0.5867 0.4580; 0.4259 0.2235 0.4406; 0.0827 0.3341 0.4341; 0.6196 0.9722 0.4260; 0.0308 0.8235 0.4178; 0.6855 0.5268 0.3779; 0.2737 0.6449 0.3754; 0.1961 0.1503 0.3668; 0.8491 0.2479 0.3622; 0.7687 0.8958 0.3437; 0.4542 0.0520 0.3371; 0.9913 0.6159 0.3258; 0.4270 0.4693 0.3161; 0.0484 0.2798 0.2910; 0.7231 0.3762 0.2745; 0.0224 0.8990 0.2732; 0.4941 0.8227 0.2693; 0.2019 0.8617 0.2621; 0.6917 0.8357 0.2546; 0.5419 0.2160 0.2532; 0.1704 0.3546 0.2470", "Hf": "0.2896 0.0013 0.7055; 0.3305 0.5524 0.7042; 0.8543 0.0558 0.7001; 0.8174 0.5013 0.6918; 0.1709 0.7154 0.6040; 0.6119 0.6431 0.6036; 0.6525 0.1107 0.5959; 0.2143 0.1881 0.5954; 0.9871 0.3073 0.5060; 0.5474 0.3762 0.5025; 0.0151 0.7771 0.4975; 0.5754 0.8460 0.4940; 0.3483 0.9653 0.4046; 0.9101 0.0426 0.4041; 0.9506 0.5102 0.3964; 0.3917 0.4380 0.3960; 0.7451 0.6521 0.3082; 0.7082 0.0975 0.2999; 0.2319 0.6008 0.2958; 0.2729 0.1520 0.2945"}}, "run_times": ["a crystal's r²SCAN+rVV10 relaxation in VASP, with steps from PET-MAD (12 atoms): 473 s on 16 vCPUs (AMD EPYC).", "a search of the faces with the learned potential PET-MAD, 5 runs (60 to 68 atoms): 140 to 367 s each on 16 vCPUs (AMD EPYC, Intel Xeon).", "a film's r²SCAN+rVV10 relaxation in VASP, with steps from PET-MAD, 8 runs (60 to 68 atoms): 738 to 1,852 s each on 16 vCPUs (AMD EPYC, Intel Xeon).", "relaxations with the learned potential PET-MAD, 4 runs (60 to 68 atoms): 31 to 54 s each on 8 vCPUs (AMD EPYC, Intel Xeon).", "a film's single points in VASP, in r²SCAN+rVV10, r²SCAN, PBEsol and the LDA, with Bader's charges by critic2, 2 runs (60 to 68 atoms): 888 to 2,588 s each on 16 vCPUs (AMD EPYC, Intel Xeon).", "a film's r²SCAN+rVV10 single point in VASP, as a triplet (68 atoms): 8,738 s on 16 vCPUs (Intel Xeon).", "a film's one-shot HSE06 single point in VASP, after one in r²SCAN+rVV10 (68 atoms): 783 s on 32 vCPUs (Intel Xeon).", "a crystal's single points in VASP, in r²SCAN+rVV10, r²SCAN, PBEsol and the LDA, with Bader's charges by critic2 (12 atoms): 330 s on 8 vCPUs (AMD EPYC).", "a crystal's one-shot HSE06 single point in VASP, after one in r²SCAN+rVV10, 2 runs (12 atoms): 135 to 345 s each on 8 vCPUs (AMD EPYC).", "a crystal's single points in VASP, in r²SCAN+rVV10, r²SCAN, PBEsol and the LDA, with Bader's charges by critic2 (12 atoms): 176 s on 16 vCPUs (AMD EPYC).", "a film's one-shot HSE06 single point in VASP, after one in r²SCAN+rVV10 (60 atoms): 1,817 s on 16 vCPUs (AMD EPYC).", "a molecule's r²SCAN+rVV10 relaxation in VASP, with steps from PET-MAD, and its single points in the other functionals (2 atoms): 832 s on 16 vCPUs (AMD EPYC)."]}